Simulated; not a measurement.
{"formula": "VNi6Ir", "space_group": "Amm2", "property": "Mössbauer parameters", "of": {"nucleus": "193Ir"}, "method": {"name": "r²SCAN", "program": "dft", "known_error": "These runs use the DFT code's usual PAW data, as the ground state did."}, "notes": ["The hyperfine field rests on the calculated magnetic order, leaves out its orbital and dipolar parts, which can be as large, and isn't given as a value. It has hardly been tested at this nucleus, and may be several times off.", "Spin–orbit coupling is left out, which can move the gradients at and beside Ir. In our tests it moved some heavy elements' by next to nothing, and Bi's in Bi₂Se₃ by over half.", "The gradients are those of the magnetic state, whose order, uneven filling of the orbitals or slight distortion can give a site a gradient or an asymmetry that the structure's symmetry forbids.", "The remaining notes are on the crystal's structure and ground state.", "r²SCAN can give a metal moments that are too large, or that the real one lacks, and can choose the wrong order."], "structure": {"cell": {"a": 3.509, "b": 7.246, "c": 7.106}, "sites": [["V", "2a", 0, 0, 0], ["Ni", "2a", 0, 0, 0.493], ["Ni", "2b", 0.5, 0, 0.25], ["Ni", "4d", 0, 0.2426, 0.2475], ["Ni", "4e", 0.5, 0.2461, 0.5022], ["Ir", "2b", 0.5, 0, 0.7562]], "relaxed_in": "r²SCAN", "starting_structure": "a calculated one from the Alexandria database"}, "values": {"sites": {"Ir": {"isomer_shift_mm_per_s": 1.37, "quadrupole_splitting_mm_per_s": -1.24, "Vzz_1e21_V_per_m2": -7.54, "asymmetry": 0.66, "Vzz_axis": "along b", "contact_hyperfine_field_T": null}}}, "ground_state": {"method": "r²SCAN", "program": "dft", "energy_above_hull_meV_per_atom": 37, "magnetic_order": "ferrimagnetic"}, "notes_on_the_results": {"notes": ["The parameters are for atoms at rest. Velocities are for the γ ray of 73 keV. The splitting has the sign of eQVzz, for the ground level's tabulated quadrupole moment Q of +751 mb (Stone, IAEA, INDC(NDS)-0833, 2021).", "At Ir the calculation gives a contact hyperfine field of −14.8 T, counted as positive along the crystal's net spin moment.", "By Löwdin's projections in the DFT code, Ir's d orbitals hold 8.05 electrons, and dxy + dx²−y² − (dxz + dyz)/2 − dz² is −0.02, with z along the axis of Vzz. These counts move charge from anions to cations, so they compare only between sites with like neighbours, and to about 0.03 electron. A positive imbalance makes Vzz more positive, but uneven p orbitals, which aren't counted, often outweigh it.", "The isomer shift is against Ir metal, from the density at the nucleus by a straight line that is fitted to the measured shifts of 7 sites. So few sites make the known error itself unsure, and five of them are complex ions, which we calculated in salts of our own choice."]}, "run_times": {"this_property": ["r²SCAN single point with electric field gradients (8 atoms, 4,352 k-points, spin-polarised): 4.5 min on 16 vCPUs (Intel Xeon).", "r²SCAN single point with electric field gradients on a coarser k-mesh as a check (8 atoms, 1,944 k-points, spin-polarised): 2.2 min on 16 vCPUs (Intel Xeon).", "r²SCAN single point (8 atoms, 1,008 k-points, spin-polarised): 73 s on 16 vCPUs (AMD EPYC).", "Together these used 2.1 vCPU-hours."]}}